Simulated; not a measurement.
{"title": "On fluorinated bixbyite In₂O₃(111), with 3.4 F per nm², one In atom takes 2 PEt₃", "sort": "ligand addition", "process": "A model of a step in thermal atomic layer etching. Materials and reagents are varied systematically, so this pair needn't be a known or workable etch.", "surface": "fluorinated bixbyite In₂O₃(111), with 3.4 F per nm². The reacting atom is one of the top In atoms, chosen for its bonds to F. It starts with 3 O and 3 F as neighbours, of which no F is terminal.", "notation": "Each energy is that of its equation's right side less the left, so it's negative where energy is released. What isn't in square brackets is a gas. PEt₃ is triethylphosphine.", "series": [{"series": "On fluorides and fluorinated surfaces, a metal atom takes 2 PEt₃", "what_changes": "the surface", "here": "fluorinated bixbyite In₂O₃(111), with 3.4 F per nm²"}, {"series": "On fluorinated bixbyite In₂O₃(111), with 3.4 F per nm², one In atom takes 2 of a neutral base", "what_changes": "the ligand", "here": "PEt₃"}, {"series": "On fluorinated bixbyite In₂O₃(111), with 3.4 F per nm², one In atom takes one PEt₃ after another", "what_changes": "their number", "here": 2}], "method": {"slab": "The slab was cut from the bulk crystal, with 3 trilayers, of which the lowest is held. Some of the top layer's O were each exchanged for two F, at places that were sought with the learned potential PET-MAD and ranked in r²SCAN+rVV10. Its back has the same ending, which is held too. For this record DFT relaxed all but the 43 held atoms of the slab's 126 (In₄₈O₆₆F₁₂), in a periodic cell of 14.32 by 14.32 Å at 120° (1.78 nm²) that is 27.5 Å high.", "dft": "Plane-wave PAW DFT in our DFT code, with a cutoff of 570 eV (around which the plane waves fade out), a 2×2 mesh of k-points shifted from Γ by 0.5 and 0.5 of a step, Gaussian smearing of 0.02 eV and a dipole correction. Each gas is one molecule in a box, at the same cutoff. Structures were converged on r²SCAN+rVV10's own forces, to 0.03 eV/Å unless a doubt says otherwise, by our optimiser, in which a learned potential only chooses the next point. Each energy is then a single point with a search for lower electronic states, magnetic ones included. The values in HSE06-D3(BJ), rev-vdW-DF2, RPBE and ωB97M-V are such single points on r²SCAN+rVV10's structures, and not those methods' own minima or saddles. RPBE has no dispersion term, so can put a state that dispersion binds, as it does a large adsorbed molecule, far too high. The values on a finer k-mesh are single points on the same structures.", "search": "Each changed surface was searched with the potential PET-MAD-S 1.6, learned from r²SCAN without spin, with D3(BJ) added, in 144 to 576 relaxations from random starts, short hot dynamics, ligands placed anew and hops of anions. Only forms in which every ligand is whole and bonded to the reacting atom, and no other metal atom has moved by over 1.6 Å, were counted. Those counts include a deeper search, from new starts and with more moves of anions, for the surface without its In atom and 3 F. The vacancy was also searched without the limit on moves, which gained 0.1 eV at most. Molecules' shapes and spins were searched with the learned potential OrbMol-v2. DFT relaxed the lowest one or few of each, and its own lowest is given. A lower form may exist."}, "known_errors": ["This sort of step hasn't been checked against measurements on surfaces.", "A search with twice the effort and another seed led DFT to a form of one of the changed surfaces over 0.1 eV lower in 11 of 46 repeated cases (by up to 1.33 eV). Those repeats were made without any deeper search. On halides, slabs with 1.5 to 2.1 times the atoms changed 12 cases' energies by 0.076 eV on average (2.1% of their mean size), and by at most 0.22. VASP, on the same structures and where it found the same total moments, changed 26 cases' energies by 0.035 eV on average (1.3% of their mean size), and by at most 0.18. A finer k-mesh changed 24 cases' energies by 0.007 eV on average (0.2% of their mean size), and by at most 0.08.", "With two or more ligands on the atom, one search alone can miss a far lower form. ", "Molecules and crystals passed our check of the changes between like cases, against measured or tabulated enthalpies, which include the vibrations that these energies lack. r²SCAN+rVV10's mean errors, with their shares of the enthalpies' mean size, were 0.17 eV (5%) for 19 sublimations of halides, 0.10 eV (9%) for 13 gaseous dimers and adducts, 0.31 eV (33%) for 9 gas reactions that each exchange two to four F for Cl (half of it from InF₃ alone) and 0.33 eV (35%) for 4 reactions that form gaseous acetylacetonates. In the first two groups its values mostly lie above the enthalpies. On r²SCAN+rVV10's structures the four shares were 4, 8, 50 and 52% in HSE06-D3(BJ); 11, 10, 39 and 46% in rev-vdW-DF2; 43, 42, 41 and 53% in RPBE; 4, 5, 35 and 24% in ωB97M-V.", "Energies are electronic ones, extrapolated to no smearing, with no zero-point, thermal or entropy terms and no spin–orbit coupling. They hold for this slab and coverage, and the slab's size wasn't varied for this case.", "These are differences between minima. No barrier was calculated, nor any decomposition of the ligands, and each gas is the one written molecule, though some would condense or form larger ones."], "values": [{"quantity": "energy for the atom to leave as its plain halide", "definition": "[the starting surface] → [the surface without its In atom and 3 F] + InF₃", "eV": {"r²SCAN+rVV10": 6.65, "HSE06-D3(BJ)": 6.17, "rev-vdW-DF2": 5.54, "RPBE": 3.88, "ωB97M-V": 6.68, "r²SCAN+rVV10 on a finer k-mesh": 6.65}, "agreement": "The 4 methods with dispersion agree on the sign, and span 1.14 eV, or 17% of r²SCAN+rVV10's value. RPBE, without dispersion, has the same sign as r²SCAN+rVV10."}, {"quantity": "energy of the whole removal from this site", "definition": "[the starting surface] + 2 PEt₃ → [the surface without its In atom and 3 F] + InF₃(PEt₃)₂", "eV": {"r²SCAN+rVV10": 3.5, "HSE06-D3(BJ)": 3.14, "rev-vdW-DF2": 2.75, "RPBE": 1.95, "ωB97M-V": 3.74, "r²SCAN+rVV10 on a finer k-mesh": 3.5}, "agreement": "The 4 methods with dispersion agree on the sign, and span 0.99 eV, or 28% of r²SCAN+rVV10's value. RPBE, without dispersion, has the same sign as r²SCAN+rVV10."}], "notes": ["In 144 relaxations, from the site as it was prepared, the potential found no minimum for the In atom with 2 PEt₃ on it, or for a state on the way to it. Most often a ligand was no longer bonded to the reacting atom. So the values that need it aren't given.", "In the search for the surface with 1 PEt₃ on its In atom, the learned potential met a form 0.32 eV below its own lowest, in which a ligand was no longer bonded to the reacting atom, and which DFT didn't calculate. That form was passed over, so the state may be metastable."], "states": {"about": "All of these are r²SCAN+rVV10's, unless a key names another method. An atom's number is its place in the cell, and a bonded neighbour is any atom within about 1.3 times the sum of the covalent radii. A slab's gap and edges are those of the whole thin slab at its k-points, surface states and underside included, so they aren't the material's own. Those points omit Γ, so they can overstate even the slab's gap, and serve only to compare states. Where a molecule has no bound empty level, its LUMO is a state of its box. The dipole is the whole cell's, and is positive where its positive end is on top. Numbers differ from state to state. Positions are those of the reacting atom, its ligands and their bonded neighbours, or of the atoms around a vacancy, with the vacuum along +z.", "each": [{"state": "the starting surface", "formula": "In₄₈O₆₆F₁₂", "bonded_neighbours_Å": {"In102": "O85 2.11, O86 2.11, O84 2.11, F122 2.22, F123 2.22, F121 2.22"}, "bonds_that_tie_it_to_the_surface_Å": {"In102": [2.11, 2.11, 2.11, 2.22, 2.22, 2.22]}, "bader_charges_e": {"In102": 2.03}, "gap_eV": {"r²SCAN+rVV10": 1.99, "HSE06-D3(BJ)": 2.96}, "band_edges_from_the_vacuum_eV": {"r²SCAN+rVV10": {"highest_filled": -7.25, "lowest_empty": -5.26}, "HSE06-D3(BJ)": {"highest_filled": -7.94, "lowest_empty": -4.98}}, "dipole_e_Å": 0.04, "positions_Å": "O84 15.99 0.97 12.30; O85 14.33 -1.93 12.30; O86 12.65 0.96 12.30; In102 14.32 0.00 13.16; F121 14.38 1.89 14.32; F122 12.66 -0.89 14.32; F123 15.92 -0.99 14.32"}, {"state": "the surface with 1 PEt₃ on its In atom", "formula": "In₄₈PC₆H₁₅O₆₆F₁₂", "other_starts_relaxed_by_dft_lie_higher_by_eV": [0.01, 0.1], "bonded_neighbours_Å": {"In102": "O84 2.14, O86 2.14, O85 2.14, F122 2.45, F121 2.47, F123 2.53, P127 2.64"}, "bonds_that_tie_it_to_the_surface_Å": {"In102": [2.14, 2.14, 2.14, 2.45, 2.47, 2.53]}, "ligands'_bonds_to_metal_atoms_Å": ["PEt₃: P127–In102 2.64"], "rise_from_its_starting_place_Å": 0.29, "bader_charges_e": {"In102": 1.81, "P127": 1.66, "sum over the ligands": 0.39}, "gap_eV": {"r²SCAN+rVV10": 2.03, "HSE06-D3(BJ)": 2.99}, "dipole_e_Å": 1.04}, {"state": "PEt₃", "formula": "PC₆H₁₅", "other_starts_relaxed_by_dft_lie_higher_by_eV": [0.1], "bader_charges_e": {"P1": 1.51}}, {"state": "the surface without its In atom and 3 F", "formula": "In₄₇O₆₆F₉", "other_starts_relaxed_by_dft_lie_higher_by_eV": [0.38, 0.4, 0.47], "bonded_neighbours_Å": {"O86": "In110 2.06, In61 2.08, In100 2.13", "O85": "In109 2.06, In59 2.08, In101 2.13", "O84": "In108 2.06, In60 2.08, In99 2.13", "F120": "In110 2.12, In101 2.21", "F121": "In109 2.12, In99 2.21", "In110": "O86 2.06, O92 2.15, O89 2.15, O117 2.16, F120 2.12", "In109": "O85 2.06, O91 2.15, O88 2.15, O119 2.16, F121 2.12", "In108": "O84 2.06, O90 2.15, O87 2.15, O118 2.16, F122 2.12"}, "gap_eV": {"r²SCAN+rVV10": 1.71, "HSE06-D3(BJ)": 2.71}, "dipole_e_Å": 0.43, "positions_Å": "O84 16.06 0.93 12.23; O85 14.26 -1.97 12.23; O86 12.65 1.04 12.23; In108 16.14 2.71 13.27; In109 15.75 -2.93 13.27; In110 11.07 0.22 13.27; F120 12.13 -1.15 14.48; F121 16.41 -1.32 14.48"}, {"state": "InF₃(PEt₃)₂", "formula": "InP₂C₁₂H₃₀F₃", "other_starts_relaxed_by_dft_lie_higher_by_eV": [0.11], "bonded_neighbours_Å": {"In1": "F4 2.03, F3 2.03, F2 2.03, P27 2.61, P5 2.61"}, "bader_charges_e": {"In1": 1.78, "F2": -0.79, "F3": -0.79, "F4": -0.79, "P5": 1.66, "P27": 1.66}, "homo_lumo_gap_eV": {"r²SCAN+rVV10": 5.62, "HSE06-D3(BJ)": 6.15}, "positions_Å": "In1 10.25 11.07 10.00; F2 12.01 11.82 10.71; F3 9.35 9.55 10.99; F4 9.44 11.87 8.32; P5 11.58 9.44 8.47; C6 13.12 8.80 9.23; C7 13.01 8.65 10.75; C8 12.10 10.27 6.93; C9 12.69 11.66 7.18; C10 10.64 7.98 7.90; C11 10.25 7.03 9.02; H12 13.37 7.85 8.74; H13 13.90 9.51 8.98; H14 12.17 8.02 11.04; H15 12.87 9.63 11.21; H16 13.92 8.21 11.15; H17 12.81 9.62 6.40; H18 11.20 10.35 6.31; H19 13.05 12.09 6.25; H20 13.52 11.63 7.89; H21 11.92 12.32 7.59; H22 11.22 7.47 7.12; H23 9.74 8.38 7.41; H24 9.61 6.23 8.64; H25 9.73 7.56 9.82; H26 11.14 6.55 9.45; P27 8.94 12.71 11.55; C28 9.74 14.35 11.73; C29 10.51 14.78 10.48; C30 8.80 12.03 13.24; C31 10.12 11.46 13.75; C32 7.22 13.03 11.05; C33 7.10 13.77 9.72; H34 8.97 15.07 12.02; H35 10.43 14.26 12.58; H36 9.87 14.80 9.60; H37 11.33 14.09 10.29; H38 10.92 15.79 10.62; H39 8.42 12.82 13.90; H40 8.05 11.24 13.19; H41 10.02 11.12 14.78; H42 10.93 12.19 13.71; H43 10.42 10.60 13.14; H44 6.72 13.57 11.86; H45 6.74 12.04 10.98; H46 6.05 13.84 9.42; H47 7.66 13.26 8.94; H48 7.48 14.79 9.80"}, {"state": "InF₃", "formula": "InF₃", "bonded_neighbours_Å": {"In1": "F4 1.92, F3 1.92, F2 1.92"}, "bader_charges_e": {"In1": 2.05, "F4": -0.68}}]}, "run_times": ["r²SCAN+rVV10 relaxation in our DFT code, with the learned potential PET-MAD choosing the steps, 12 runs (122 to 148 atoms): 87 to 516 s each on 16 vCPUs (AMD EPYC, Intel Xeon).", "r²SCAN+rVV10 single point in our DFT code, with a search for lower electronic states, 12 runs (122 to 148 atoms): 194 to 649 s each on 16 vCPUs (AMD EPYC, Intel Xeon 6975P-C, Intel Xeon Platinum 8488C).", "search for low forms with the learned potential PET-MAD and D3(BJ), 6 runs (122 to 148 atoms): 1,624 to 3,901 s each on 16 vCPUs (AMD EPYC, Intel Xeon).", "search for low forms with the learned potential PET-MAD and D3(BJ) (126 atoms): 1,986 s on 32 vCPUs (AMD EPYC).", "rev-vdW-DF2 single point in our DFT code, with a search for lower electronic states, 4 runs (122 to 148 atoms): 163 to 303 s each on 16 vCPUs (AMD EPYC, Intel Xeon 6975P-C).", "RPBE single point in our DFT code, with a search for lower electronic states, 4 runs (122 to 148 atoms): 143 to 306 s each on 16 vCPUs (AMD EPYC, Intel Xeon 6975P-C).", "HSE06-D3(BJ) single point in our DFT code, with a search for lower electronic states, 2 runs (122 to 126 atoms): 30 to 31 s each on one H200.", "ωB97M-V single point in our DFT code, with a search for lower electronic states, 2 runs (122 to 126 atoms): 99 to 112 s each on one H200.", "r²SCAN+rVV10 single point in our DFT code, with a search for lower electronic states, 3 runs (122 to 126 atoms): 460 to 2,842 s each on 32 vCPUs (Intel Xeon).", "HSE06-D3(BJ) single point in our DFT code, with a search for lower electronic states, 2 runs (122 to 148 atoms): 34 to 43 s each on one H100.", "ωB97M-V single point in our DFT code, with a search for lower electronic states, 2 runs (122 to 148 atoms): 114 to 126 s each on one H100.", "a run of our DFT code that needed more memory (148 atoms): 650 s on 32 vCPUs (Intel Xeon).", "r²SCAN+rVV10 single point in our DFT code, with a search for lower electronic states (148 atoms): 683 s on 60 vCPUs (AMD EPYC).", "search for a molecule's low forms with the learned potential OrbMol-v2, 3 runs (4 to 48 atoms): 20 to 300 s each on 8 vCPUs (AMD EPYC, Intel Xeon).", "r²SCAN+rVV10 relaxation of a molecule in our DFT code, with the learned potential OrbMol-v2 choosing the steps, 5 runs (4 to 48 atoms): 20 to 105 s each on 16 vCPUs (AMD EPYC).", "r²SCAN+rVV10 single point of a molecule in our DFT code, with a search for lower electronic states, 5 runs (4 to 22 atoms): 34 to 86 s each on 8 vCPUs (AMD EPYC, AMD EPYC 9755, Intel Xeon).", "rev-vdW-DF2 single point of a molecule in our DFT code, with a search for lower electronic states, 2 runs (4 to 22 atoms): 21 to 40 s each on 8 vCPUs (AMD EPYC).", "RPBE single point of a molecule in our DFT code, with a search for lower electronic states, 2 runs (4 to 22 atoms): 11 to 18 s each on 8 vCPUs (AMD EPYC).", "HSE06-D3(BJ) single point of a molecule in our DFT code, with a search for lower electronic states (22 atoms): 15 s on one H200.", "ωB97M-V single point of a molecule in our DFT code, with a search for lower electronic states (22 atoms): 21 s on one H200.", "r²SCAN+rVV10 single point of a molecule in our DFT code, with a search for lower electronic states, 3 runs (48 atoms): 79 to 263 s each on 16 vCPUs (AMD EPYC, Intel Xeon).", "rev-vdW-DF2 single point of a molecule in our DFT code, with a search for lower electronic states (48 atoms): 96 s on 16 vCPUs (Intel Xeon 6975P-C).", "RPBE single point of a molecule in our DFT code, with a search for lower electronic states (48 atoms): 60 s on 16 vCPUs (Intel Xeon 6975P-C).", "HSE06-D3(BJ) single point of a molecule in our DFT code, with a search for lower electronic states (48 atoms): 14 s on one H100.", "ωB97M-V single point of a molecule in our DFT code, with a search for lower electronic states (48 atoms): 35 s on one H100.", "HSE06-D3(BJ) single point of a molecule in our DFT code, with a search for lower electronic states (4 atoms): 23 s on 8 vCPUs (AMD EPYC).", "ωB97M-V single point of a molecule in our DFT code, with a search for lower electronic states (4 atoms): 58 s on 8 vCPUs (AMD EPYC)."]}